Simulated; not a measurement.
{"formula": "CaZnTi2O6", "space_group": "C2/c", "property": "Bader charges", "method": {"name": "r²SCAN, with Bader's analysis of the density", "program": "our DFT code", "known_error": "In our tests on over 100 crystals, our DFT code's and VASP's mean charges of an element differed by 0.01 e in the median, and by about 0.3 e at most, in perchlorates, where our DFT code's match a calculation with all the electrons."}, "notes": ["Sites are numbered by element in the order of the structure's list, and are given only where an element's atoms differ by 0.05 e or more.", "A Bader charge is not an oxidation state: in a salt it's usually smaller, and in an alloy it also counts how the atoms share the space.", "Our own script averages the atoms' charges, and gives any maximum of the density on a bond between two like atoms of a non-metal or metalloid to those atoms.", "The remaining notes are on the crystal's structure and ground state.", "In a wide-gap oxide of Ti, V, Nb, Ta, Mo or W, the gap in r²SCAN is typically 0 to 15% below the measured edge of absorption, by our tests."], "values": {"mean_charges_e": {"Ca": 1.64, "Zn": 1.34, "Ti": 2.28, "O": -1.26}, "charges_of_unlike_sites_e": {"O1": -1.22, "O2": -1.26, "O3": -1.29}, "mean_basin_volumes_Å3": {"Ca": 12.3, "Zn": 11.6, "Ti": 7.8, "O": 16.2}}, "structure": {"cell": {"a": 9.318, "b": 10.58, "c": 6.095, "beta": 114.59}, "sites": [["Ca", "4e", 0, 0.1013, 0.25], ["Zn", "4e", 0, 0.7995, 0.25], ["Ti", "8f", 0.1505, 0.4185, 0.1846], ["O", "8f", 0.1033, 0.2602, 0.0761], ["O", "8f", 0.1161, 0.4509, 0.4613], ["O", "8f", 0.1348, 0.0752, 0.6763]], "relaxed_in": "r²SCAN", "starting_structure": "a calculated one from the Alexandria database"}, "ground_state": {"method": "r²SCAN", "program": "our DFT code", "energy_above_hull_meV_per_atom": 58, "magnetic_order": "none"}, "run_times": {"this_property": ["Our DFT code, r²SCAN single point with Bader charges (20 atoms, 144 k-points): 10 s on 16 vCPUs (AMD EPYC)."]}}